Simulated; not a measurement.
{"formula": "NaMg(SO4)F", "space_group": "C2/c", "property": "surface energy and band edges", "of": {"face": "(1 3 0)", "termination": "2 O, with OF at 0.53 Å beneath it as cut"}, "method": {"name": "r²SCAN on a slab, with HSE06 for the band edges that are marked so", "program": "dft", "known_error": "In our tests on ten faces, ionisation energies were on average 0.4 eV off in HSE06 and 0.8 in r²SCAN, and up to 1.1 and 1.7 too low (MgO), and seven faces' affinities 0.3 and 0.4 eV off on average, and up to 0.9 and 1.2; the surface energy is untested."}, "notes": ["The band edges are the crystal's own, and leave out the face's states in the gap.", "The cut breaks 8.5 Mg–O (2.11 to 2.13 Å), 8.5 Na–O (2.41 to 2.49 Å) and 2.8 Na–F (2.15 Å) bonds per nm², for the two new faces together.", "The slab is bare and stoichiometric. A learned potential (PET-OMat) chose its cut and starting positions, from which r²SCAN relaxed it, with its middle held. A reconstruction may have been missed.", "The remaining notes are on the crystal's structure and ground state.", "The gap in r²SCAN is typically 20 to 30% too narrow, by our tests."], "caution": "Some of these results are doubtful; see the notes after them.", "structure": {"cell": {"a": 6.633, "b": 8.569, "c": 7.043, "beta": 114.13}, "sites": [["Na", "4e", 0, 0.3305, 0.25], ["Mg", "4a", 0, 0, 0], ["S", "4e", 0, 0.677, 0.25], ["O", "8f", 0.0994, 0.2238, 0.638], ["O", "8f", 0.1697, 0.4252, 0.9015], ["F", "4e", 0, 0.0791, 0.25]], "relaxed_in": "r²SCAN", "starting_structure": "a calculated one from the Materials Project", "slab": {"atoms": 96, "thickness_A": 15.5, "surface_cell": {"a": 7.04, "b": 10.47, "gamma": 106.5}}}, "values": {"surface_energy_J_per_m2": 0.64, "ionisation_energy_eV": 7.79, "electron_affinity_eV": 1.09, "ionisation_energy_hse06_eV": 8.68, "electron_affinity_hse06_eV": 0.8, "gap_at_face_eV": 5.42, "filled_surface_states_above_valence_top_eV": 0.8, "empty_surface_states_below_conduction_bottom_eV": 0.48, "tensile_surface_stress_averaged_over_directions_N_per_m": 0.5, "outer_atoms_move_out_from_slab_middle_A": {"O": -0.11}}, "ground_state": {"method": "r²SCAN", "program": "dft", "energy_above_hull_meV_per_atom": 0, "magnetic_order": "none"}, "notes_on_the_results": {"notes": ["The gap is wider than any in our tests, so the band edges may be off by more than in those."]}, "run_times": {"this_property": ["The learned potential PET-OMat, first guess at the structure, which DFT may not use (16 atoms): 8 s on 4 vCPUs (AMD EPYC).", "The learned potential PET-OMat, screening and relaxations of candidate slabs, 3 runs (at most 128 atoms): from 2.4 min (1 face) to 17 min (14 faces) on 16 vCPUs (AMD EPYC), summing to 24 min.", "r²SCAN relaxation in a fixed cell, 6 runs (cell with vacuum): from 33 s (64 atoms, 6 k-points, 6 steps) to 82 s (96 atoms, 6 k-points, 5 steps) on 16 vCPUs (Intel Xeon), summing to 5.3 min.", "r²SCAN single point, 8 runs (cell with vacuum): from 11 s (48 atoms, 6 k-points) to 70 s (96 atoms, 9 k-points) on 16 vCPUs (Intel Xeon), summing to 4.0 min.", "r²SCAN single point, 4 runs: from 12 s (16 atoms, 60 k-points) to 1.7 min (64 atoms, 4 k-points, cell with vacuum) on 4 vCPUs (Intel Xeon), summing to 2.5 min.", "r²SCAN single point with band energies, 3 runs (cell with vacuum): from 54 s (96 atoms, 9 k-points, bands at 16 k-points) to 1.9 min (80 atoms, 12 k-points, bands at 29 k-points) on 16 vCPUs (Intel Xeon), summing to 4.5 min.", "r²SCAN single point with band energies, 2 runs (16 atoms, bands at 1 k-point): 7 s (30 k-points) and 18 s (45 k-points) on 4 vCPUs (Intel Xeon).", "HSE06 single point, 4 runs: from 8 s (16 atoms, 30 k-points) to 89 s (64 atoms, 4 k-points, cell with vacuum) on 16 vCPUs (Intel Xeon), summing to 3.9 min.", "Together these used 11 vCPU-hours.", "These runs were for 3 cuts of its faces together."]}}